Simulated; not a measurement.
{"formula": "SrLa2Al2O7", "space_group": "I4/mmm", "property": "infrared spectrum", "method": {"name": "r²SCAN, from the harmonic vibrations at Γ and the Born charges", "program": "dft", "known_error": "In our tests of r²SCAN on 200 measured infrared and Raman lines of 41 crystals, half of the frequencies were within 1.6% and nine in ten within 7%, soft ones worst, but no intensity was compared with a measurement."}, "notes": ["By symmetry, the optical modes are 4A1g + B1g + 5Eg, seen in Raman spectra alone; 5A2u + 6Eu, seen in infrared spectra alone; and B2u, seen in neither.", "Only a few kinds of bond are examined in naming a mode's motion, so it may also stretch others.", "The lines are at their harmonic, transverse frequencies. Stability away from Γ wasn't calculated. Intensities are areas, averaged over directions and for a mole of the formula as it's written. A relative one has the largest as 100, and is null where symmetry forbids the line. Brackets give the direction of the field that is absorbed. Only the main shares of the kinetic energy are given.", "The remaining notes are on the crystal's structure and ground state.", "The gap in r²SCAN is typically 20 to 30% too narrow, by our tests."], "caution": "Some of these results are doubtful; see the notes after them.", "structure": {"cell": {"a": 3.751, "c": 20.582}, "sites": [["Sr", "2a", 0, 0, 0], ["La", "4e", 0, 0, 0.1801], ["Al", "4e", 0, 0, 0.4107], ["O", "2b", 0, 0, 0.5], ["O", "4e", 0, 0, 0.2992], ["O", "8g", 0, 0.5, 0.099]], "relaxed_in": "r²SCAN", "starting_structure": "a calculated one from the Materials Project"}, "values": {"infrared_active_lines": 11, "strongest_line_cm-1": 436, "its_intensity_km_per_mol": 3187, "total_intensity_km_per_mol": 10315, "highest_polar_longitudinal_frequency_cm-1": 807, "lines": [{"frequency_cm-1": 96, "symmetry": "Eg", "relative_intensity": null, "raman_active": true, "kinetic_energy": "La 90%"}, {"frequency_cm-1": 116, "symmetry": "Eu (⊥ c)", "relative_intensity": 0, "raman_active": false, "kinetic_energy": "Sr 67%, La 31%"}, {"frequency_cm-1": 137, "symmetry": "A2u (∥ c)", "relative_intensity": 20, "raman_active": false, "kinetic_energy": "Sr 60%, O 20%"}, {"frequency_cm-1": 181, "symmetry": "A1g", "relative_intensity": null, "raman_active": true, "kinetic_energy": "La 87%"}, {"frequency_cm-1": 192, "symmetry": "Eu (⊥ c)", "relative_intensity": 83, "raman_active": false, "kinetic_energy": "O 63%"}, {"frequency_cm-1": 212, "symmetry": "Eg", "relative_intensity": null, "raman_active": true, "kinetic_energy": "O 74%, Al 19%"}, {"frequency_cm-1": 216, "symmetry": "A2u (∥ c)", "relative_intensity": 6, "raman_active": false, "kinetic_energy": "Al 44%, O 30%"}, {"frequency_cm-1": 263, "symmetry": "Eu (⊥ c)", "relative_intensity": 0, "raman_active": false, "kinetic_energy": "O 82%"}, {"frequency_cm-1": 300, "symmetry": "Eg", "relative_intensity": null, "raman_active": true, "kinetic_energy": "O 83%"}, {"frequency_cm-1": 311, "symmetry": "A2u (∥ c)", "relative_intensity": 72, "raman_active": false, "kinetic_energy": "O 54%, La 19%, Al 16%"}, {"frequency_cm-1": 314, "symmetry": "A1g", "relative_intensity": null, "raman_active": true, "kinetic_energy": "Al 54%, O 44%"}, {"frequency_cm-1": 330, "symmetry": "B2u", "relative_intensity": null, "raman_active": false, "kinetic_energy": "O 100%"}, {"frequency_cm-1": 343, "symmetry": "B1g", "relative_intensity": null, "raman_active": true, "kinetic_energy": "O 100%"}, {"frequency_cm-1": 346, "symmetry": "Eu (⊥ c)", "relative_intensity": 0, "raman_active": false, "kinetic_energy": "O 99%"}, {"frequency_cm-1": 395, "symmetry": "A1g", "relative_intensity": null, "raman_active": true, "kinetic_energy": "O 83%"}, {"frequency_cm-1": 431, "symmetry": "Eg", "relative_intensity": null, "raman_active": true, "kinetic_energy": "Al 52%, O 48%"}, {"frequency_cm-1": 436, "symmetry": "Eu (⊥ c)", "relative_intensity": 100, "raman_active": false, "kinetic_energy": "Al 55%, O 45%"}, {"frequency_cm-1": 561, "symmetry": "A2u (∥ c)", "relative_intensity": 3, "raman_active": false, "kinetic_energy": "O 87%"}, {"frequency_cm-1": 633, "symmetry": "A1g", "relative_intensity": null, "raman_active": true, "kinetic_energy": "O 62%, Al 36%"}, {"frequency_cm-1": 653, "symmetry": "Eg", "relative_intensity": null, "raman_active": true, "kinetic_energy": "O 89%", "motion": "stretches Al–O"}, {"frequency_cm-1": 655, "symmetry": "Eu (⊥ c)", "relative_intensity": 24, "raman_active": false, "kinetic_energy": "O 89%", "motion": "stretches Al–O"}, {"frequency_cm-1": 759, "symmetry": "A2u (∥ c)", "relative_intensity": 14, "raman_active": false, "kinetic_energy": "O 88%", "motion": "stretches Al–O"}]}, "ground_state": {"method": "r²SCAN", "program": "dft", "energy_above_hull_meV_per_atom": 8, "magnetic_order": "none"}, "notes_on_the_results": {"notes": ["The second strongest line, at 192 cm⁻¹, is 83% as strong as the strongest, so a small error could make them change places.", "The Born charges, as means over directions and each element's atoms, are 2.79 for Sr, 3.91 for La, 3.06 for Al and −2.39 for O. A line's dipole needn't follow from the mean Born charges, since their principal values run from −3.11 to −1.96 for O."]}, "run_times": {"this_property": ["r²SCAN DFPT Γ-point phonons, permittivity and Born charges with their ground state (12 atoms, 72 k-points, further k-points of its own for the field's response): 82 s on 4 vCPUs (Intel Xeon Platinum 8124M)."]}}